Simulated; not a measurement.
{"formula": "HfMnAs2", "space_group": "P-3m1", "property": "Bader charges", "method": {"name": "r²SCAN, with Bader's analysis of the density", "program": "our DFT code", "known_error": "In our tests on over 100 crystals, our DFT code's and VASP's mean charges of an element differed by 0.01 e in the median, and by about 0.3 e at most, in perchlorates, where our DFT code's match a calculation with all the electrons."}, "notes": ["Sites are numbered by element in the order of the structure's list, and are given only where an element's atoms differ by 0.05 e or more.", "A Bader charge is not an oxidation state: in a salt it's usually smaller, and in an alloy it also counts how the atoms share the space.", "Our own script averages the atoms' charges, and gives any maximum of the density on a bond between two like atoms of a non-metal or metalloid to those atoms.", "Electrons between the atoms, as in an electride, count as an atom's unless the density has a maximum there.", "The values leave out spin–orbit coupling.", "The remaining notes are on the crystal's structure and ground state.", "r²SCAN can give a metal moments that are too large, or that the real one lacks, and can choose the wrong order."], "structure": {"cell": {"a": 3.758, "c": 12.424}, "sites": [["Hf", "2d", "1/3", "2/3", 0.1263], ["Mn", "2d", "1/3", "2/3", 0.3806], ["As", "1a", 0, 0, 0], ["As", "1b", 0, 0, 0.5], ["As", "2d", "1/3", "2/3", 0.7417]], "relaxed_in": "r²SCAN", "starting_structure": "a calculated one from the Open Quantum Materials Database"}, "values": {"mean_charges_e": {"Hf": 1.73, "Mn": 0.97, "As": -1.35}, "charges_of_unlike_sites_e": {"As1": -1.73, "As2": -1.0, "As3": -1.33}, "mean_basin_volumes_Å3": {"Hf": 14.0, "Mn": 12.1, "As": 24.9}}, "ground_state": {"method": "r²SCAN", "program": "our DFT code", "energy_above_hull_meV_per_atom": 31, "magnetic_order": "ferromagnetic"}, "notes_on_the_results": {"notes": ["The remaining notes are on the crystal's structure and ground state.", "The crystal lies 31 meV per atom above another structure of this formula, one from our own calculations in space group P-3m1 too but with its atoms arranged differently."]}, "run_times": {"this_property": ["Our DFT code, r²SCAN single point with Bader charges (8 atoms, 768 k-points, spin-polarised): 26 s on 16 vCPUs (AMD EPYC)."]}}